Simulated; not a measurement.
{"material": "amorphous Ti₀.₉Sm₀.₁O₁.₉₅ on Si", "family": "amorphous insulators on silicon, germanium and other cubic channels", "design": {"channel": "Si", "host": "Ti", "guest": "Sm", "share": 0.1, "nitrogen": 0}, "what": "one cell of amorphous Ti₀.₉Sm₀.₁O₁.₉₅", "formula": "Sm4Ti31O68", "method": "Quenched from the melt with the learned potential PET-MAD, which also gave the vibrations, and relaxed with its cell in r²SCAN (our DFT code). The gap with vibrations is from one snapshot, so its difference from the gap at rest is noisy. A gap is at Γ. It passes over one filled level for every 20 anions, and up to as many empty ones that are spread over fewer than ten atoms. Our DFT code is version 0.2.0, and VASP is version 6.6.1, in our patched build r10. PET-MAD gives forces in two ways, as the gradient of its energy and by a quicker direct prediction, which needn't agree with it. This cell was quenched with the gradient, and the glasses in the method's own check against measurements with the direct forces. The optical permittivity is from r²SCAN in VASP.", "check_against_measurements": {"summary": "This method failed its check, against internal photoemission from one group on 12 channels and photoemission from seven groups on silicon. Between channels, a change in the insulator's conduction edge over the channel's valence edge was 0.68 eV off (root mean square), where 0.5 was allowed and predicting no change gives 0.70. A change of insulator was 0.69 eV off for electrons, against 0.64, and 0.87 for holes, against 0.92. Without silica, both were about twice as far off as predicting no change. Against internal photoemission, the conduction edges of insulators other than silica lay 0.5 eV too low on silicon, on average, and 0.5 eV too high on germanium. Barriers for holes were 0.7 eV too high on average, and Al₂O₃'s and HfO₂'s on silicon 0.9 to 2.3 eV too high. Nine of the alloy channels weren't compared, SiGe among them. The channel's gap, which the barrier for electrons subtracts, is unchecked, as are the density, the permittivity and the bonds.", "properties": {}}, "known_limit": "Where our DFT code holds a lanthanide's 4f shell in the core, it uses pslibrary's PAW files with an added f projector. That projector was set by agreement with VASP, so a repeat in VASP isn't wholly independent.", "caveats": ["The learned potential treated Sm as Y. DFT has Sm with its 4f shell in the core, so the edges leave out any 4f levels.", "By our own rule, a cell is partly crystallised if its cations' strongest Bragg peak is over half a perfect crystal's. Glassy ones have 0.15 to 0.4 of it, and some lie between.", "The hybrid's gaps of these glasses can miss those of real films by about 2 eV either way. Silica's is 9.9 eV against a measured 8.9 (Afanas'ev and Stesmans, 2000)."], "quench_ps": 14.4, "partly_crystallised": false, "density_g_cm3": 3.92, "optical_permittivity_zz": 4.753, "gap_ev": {"r2scan": 3.082, "hse06": 4.263, "dielectric_dependent_pbe0": 4.651, "dielectric_dependent_pbe0_with_vibrations": 4.443}, "cations": {"Sm": {"anions_around": 8.0, "median_bond_angstrom": 2.443}, "Ti": {"anions_around": 5.387, "median_bond_angstrom": 1.928}}, "largest_force_left_ev_angstrom": 0.032, "structure_from_learned_potential": {"lattice_angstrom": [[11.053, 0.0, 0.0], [0.0, 11.053, 0.0], [0.0, 0.0, 11.053]], "sites_fractional": [["O", 0.6461, 0.8227, 0.3149], ["O", 0.1574, 0.4532, 0.5613], ["O", 0.5831, 0.231, 0.5206], ["Ti", 0.7377, 0.6932, 0.3297], ["O", 0.1682, 0.9065, 0.7747], ["O", 0.4109, 0.5232, 0.1867], ["Ti", 0.1106, 0.6181, 0.9423], ["O", 0.3305, 0.1646, 0.4674], ["O", 0.021, 0.7711, 0.9204], ["Ti", 0.1352, 0.6095, 0.6113], ["O", 0.9573, 0.2765, 0.0374], ["O", 0.6522, 0.5398, 0.2779], ["O", 0.2062, 0.8549, 0.3062], ["Sm", 0.9579, 0.3825, 0.5298], ["O", 0.7683, 0.3738, 0.4647], ["Ti", 0.4822, 0.4625, 0.3208], ["O", 0.5578, 0.3272, 0.8506], ["Ti", 0.0629, 0.5281, 0.1999], ["O", 0.0839, 0.7585, 0.5296], ["Ti", 0.1546, 0.2959, 0.9432], ["Ti", 0.7412, 0.2213, 0.4651], ["O", 0.0852, 0.6316, 0.3178], ["Ti", 0.434, 0.9257, 0.0963], ["O", 0.7334, 0.4789, 0.7087], ["O", 0.528, 0.9695, 0.9817], ["Ti", 0.0992, 0.9265, 0.6193], ["O", 0.6738, 0.1134, 0.3196], ["O", 0.9603, 0.5792, 0.5936], ["O", 0.3924, 0.5441, 0.9438], ["O", 0.5411, 0.7746, 0.6192], ["Ti", 0.9342, 0.3016, 0.2102], ["O", 0.9012, 0.0191, 0.834], ["Ti", 0.2579, 0.3171, 0.491], ["O", 0.6841, 0.947, 0.7686], ["Ti", 0.3168, 0.9594, 0.3944], ["O", 0.2353, 0.7364, 0.971], ["O", 0.901, 0.2219, 0.3598], ["Ti", 0.3494, 0.6341, 0.0676], ["Sm", 0.353, 0.4848, 0.7518], ["O", 0.4432, 0.7633, 0.1043], ["Sm", 0.4358, 0.3625, 0.043], ["Ti", 0.9043, 0.7578, 0.0691], ["Ti", 0.1684, 0.0796, 0.1329], ["Ti", 0.4495, 0.1752, 0.5841], ["O", 0.608, 0.4824, 0.0314], ["Ti", 0.9096, 0.1126, 0.9874], ["O", 0.6928, 0.9595, 0.514], ["O", 0.7558, 0.3223, 0.1638], ["Ti", 0.8241, 0.867, 0.8022], ["Ti", 0.4306, 0.699, 0.5153], ["Ti", 0.5929, 0.9721, 0.3688], ["Ti", 0.0594, 0.804, 0.339], ["O", 0.8167, 0.218, 0.8645], ["O", 0.2964, 0.3382, 0.8812], ["O", 0.896, 0.473, 0.2176], ["O", 0.0137, 0.1288, 0.1972], ["O", 0.0665, 0.4405, 0.918], ["O", 0.5318, 0.3206, 0.2438], ["O", 0.3057, 0.6375, 0.6048], ["O", 0.0224, 0.9678, 0.4249], ["O", 0.8004, 0.828, 0.9583], ["O", 0.9532, 0.3356, 0.7182], ["O", 0.4769, 0.9987, 0.4938], ["O", 0.0548, 0.0812, 0.641], ["O", 0.7845, 0.673, 0.1592], ["O", 0.0838, 0.3677, 0.2418], ["Ti", 0.8914, 0.7254, 0.561], ["O", 0.5389, 0.5672, 0.7603], ["O", 0.9372, 0.8586, 0.6624], ["O", 0.5418, 0.1946, 0.051], ["O", 0.2712, 0.9636, 0.0501], ["O", 0.7694, 0.0969, 0.0635], ["O", 0.7377, 0.6419, 0.4961], ["O", 0.3635, 0.3194, 0.6291], ["O", 0.2435, 0.944, 0.5363], ["O", 0.9845, 0.6088, 0.0603], ["O", 0.4604, 0.9909, 0.2553], ["O", 0.8842, 0.7593, 0.392], ["O", 0.7743, 0.7207, 0.7085], ["O", 0.1036, 0.2451, 0.4665], ["O", 0.0636, 0.1951, 0.857], ["Ti", 0.6409, 0.4624, 0.8555], ["Ti", 0.9129, 0.3646, 0.8825], ["O", 0.5069, 0.563, 0.4659], ["O", 0.834, 0.1735, 0.5951], ["O", 0.3381, 0.4031, 0.3814], ["O", 0.9847, 0.8342, 0.1861], ["Ti", 0.6645, 0.6105, 0.6465], ["O", 0.1943, 0.5495, 0.0872], ["Ti", 0.1506, 0.8849, 0.9321], ["Ti", 0.5843, 0.939, 0.6305], ["Ti", 0.6435, 0.2051, 0.1772], ["Sm", 0.6212, 0.1156, 0.8832], ["O", 0.8066, 0.4727, 0.9348], ["O", 0.0542, 0.0053, 0.0126], ["O", 0.2297, 0.2214, 0.0781], ["O", 0.1564, 0.5966, 0.7754], ["Ti", 0.9374, 0.1578, 0.7248], ["O", 0.3984, 0.8023, 0.4007], ["O", 0.2081, 0.0763, 0.2958], ["Ti", 0.0484, 0.1168, 0.3681], ["Ti", 0.7342, 0.5018, 0.1403], ["O", 0.5049, 0.0777, 0.7119]]}, "structure_after_r2scan": {"lattice_angstrom": [[11.248, 0.048, -0.233], [0.048, 11.061, -0.12], [-0.233, -0.12, 10.811]], "sites_fractional": [["O", 0.6393, 0.8175, 0.3047], ["O", 0.1804, 0.4517, 0.5646], ["O", 0.5863, 0.2285, 0.509], ["Ti", 0.7321, 0.6884, 0.3296], ["O", 0.1687, 0.8959, 0.7784], ["O", 0.3948, 0.5194, 0.1923], ["Ti", 0.088, 0.6109, 0.9351], ["O", 0.3434, 0.1508, 0.453], ["O", 0.0027, 0.7751, 0.9121], ["Ti", 0.1464, 0.6123, 0.6086], ["O", 0.9661, 0.3055, 0.0498], ["O", 0.6495, 0.5449, 0.2806], ["O", 0.2057, 0.8528, 0.3092], ["Sm", 0.9802, 0.3886, 0.4923], ["O", 0.7786, 0.364, 0.4783], ["Ti", 0.4832, 0.4608, 0.3219], ["O", 0.5202, 0.3586, 0.8454], ["Ti", 0.0602, 0.5212, 0.1992], ["O", 0.0875, 0.7613, 0.5289], ["Ti", 0.1284, 0.327, 0.9469], ["Ti", 0.747, 0.2134, 0.4664], ["O", 0.0991, 0.6316, 0.3107], ["Ti", 0.4332, 0.9171, 0.0946], ["O", 0.7388, 0.4715, 0.733], ["O", 0.5405, 0.9578, 0.9957], ["Ti", 0.1017, 0.9306, 0.6177], ["O", 0.6746, 0.1067, 0.3107], ["O", 0.9747, 0.5788, 0.5867], ["O", 0.3824, 0.5486, 0.9432], ["O", 0.5601, 0.7664, 0.6177], ["Ti", 0.9248, 0.3057, 0.2113], ["O", 0.884, 0.0353, 0.8459], ["Ti", 0.27, 0.3014, 0.4859], ["O", 0.6997, 0.918, 0.764], ["Ti", 0.3186, 0.9595, 0.3983], ["O", 0.2065, 0.7276, 0.0001], ["O", 0.9035, 0.2093, 0.3609], ["Ti", 0.3349, 0.6287, 0.0717], ["Sm", 0.358, 0.4777, 0.741], ["O", 0.4322, 0.7543, 0.1018], ["Sm", 0.4167, 0.3518, 0.0375], ["Ti", 0.8981, 0.7621, 0.0757], ["Ti", 0.1762, 0.0888, 0.1223], ["Ti", 0.4661, 0.1632, 0.5773], ["O", 0.5894, 0.4843, 0.0461], ["Ti", 0.9318, 0.1351, 0.9984], ["O", 0.7001, 0.9476, 0.5046], ["O", 0.7533, 0.3326, 0.1753], ["Ti", 0.849, 0.8652, 0.8145], ["Ti", 0.4358, 0.6972, 0.519], ["Ti", 0.5959, 0.968, 0.3614], ["Ti", 0.0641, 0.8031, 0.3424], ["O", 0.8174, 0.2467, 0.858], ["O", 0.261, 0.3539, 0.871], ["O", 0.8949, 0.4792, 0.2314], ["O", 0.0179, 0.1376, 0.1815], ["O", 0.0212, 0.4584, 0.8798], ["O", 0.5321, 0.3179, 0.2421], ["O", 0.312, 0.6491, 0.6084], ["O", 0.0269, 0.9668, 0.4265], ["O", 0.7994, 0.8497, 0.9731], ["O", 0.9466, 0.3278, 0.6874], ["O", 0.4858, 0.991, 0.4924], ["O", 0.0506, 0.0803, 0.6513], ["O", 0.7813, 0.6746, 0.1596], ["O", 0.0714, 0.3725, 0.2786], ["Ti", 0.8994, 0.7236, 0.5611], ["O", 0.5496, 0.5857, 0.7647], ["O", 0.9411, 0.8616, 0.6623], ["O", 0.5545, 0.1969, 0.0364], ["O", 0.2752, 0.9669, 0.0411], ["O", 0.7906, 0.1218, 0.0693], ["O", 0.7417, 0.6437, 0.5058], ["O", 0.3717, 0.2986, 0.6272], ["O", 0.2464, 0.952, 0.5419], ["O", 0.98, 0.6129, 0.0649], ["O", 0.454, 0.9865, 0.2538], ["O", 0.8868, 0.7489, 0.3913], ["O", 0.7989, 0.7074, 0.7274], ["O", 0.1173, 0.227, 0.468], ["O", 0.0521, 0.2022, 0.871], ["Ti", 0.6207, 0.4775, 0.8754], ["Ti", 0.8669, 0.3987, 0.8272], ["O", 0.5046, 0.5564, 0.4704], ["O", 0.8126, 0.1446, 0.6044], ["O", 0.3492, 0.389, 0.3818], ["O", 0.9811, 0.8423, 0.1913], ["Ti", 0.6794, 0.6192, 0.6601], ["O", 0.1735, 0.5067, 0.063], ["Ti", 0.1463, 0.8789, 0.9367], ["Ti", 0.6003, 0.9315, 0.6254], ["Ti", 0.6441, 0.2113, 0.1754], ["Sm", 0.6582, 0.0837, 0.8926], ["O", 0.7855, 0.4825, 0.961], ["O", 0.0596, 0.0061, 0.0082], ["O", 0.2258, 0.2346, 0.0736], ["O", 0.1587, 0.6081, 0.7744], ["Ti", 0.9309, 0.163, 0.7236], ["O", 0.3982, 0.8001, 0.4045], ["O", 0.2052, 0.071, 0.2881], ["Ti", 0.0504, 0.1117, 0.3606], ["Ti", 0.7359, 0.5041, 0.1321], ["O", 0.5344, 0.0737, 0.7091]]}, "run_times": ["r²SCAN and HSE06 on the channel's crystal in our DFT code (8 atoms): 26 s on 16 vCPUs (Intel Xeon).", "melt and quench of the insulator on the channel with PET-MAD, 10 runs (219 atoms): 432 to 1,311 s each on 16 vCPUs (AMD EPYC, Intel Xeon).", "r²SCAN relaxation of the stack in our DFT code, 10 runs (219 atoms): 181 to 573 s each on 16 vCPUs (Intel Xeon).", "melt, quench and vibrations of the glass with PET-MAD, on its energy's gradient, 6 runs (103 atoms): 3,541 to 3,720 s each on 4 vCPUs (AMD EPYC).", "r²SCAN relaxation of the glass in our DFT code, 6 runs (103 atoms): 161 to 478 s each on 16 vCPUs (AMD EPYC).", "levels of the glass in our DFT code, once with HSE06 and twice with dielectric-dependent PBE0, 6 runs (103 atoms): 294 to 560 s each on 16 vCPUs (AMD EPYC, Intel Xeon)."]}